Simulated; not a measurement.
{"formula": "Cs3NaHg2F8", "space_group": "P-3m1", "property": "effective masses", "method": {"name": "r²SCAN without spin–orbit coupling or phonons, as the bare bands' conductivity masses, averaged over each edge's carriers at 300 K", "program": "The DFT code and BoltzTraP2 26.3.1", "known_error": "We have no test on bands as narrow as its holes', whose masses depend strongly on the functional, and whose real carriers often hop as small polarons, while in our tests the electrons' masses of 12 semiconductors were 8% off HSE06's."}, "notes": ["A carrier's mass is the harmonic mean over directions.", "The distance to the next band is the least at one k-point, among the states within 0.1 eV of the edge.", "Spin–orbit coupling on its heavy atoms can change the masses markedly.", "The remaining notes are on the crystal's structure and ground state.", "The gap of a halide in r²SCAN is typically 25 to 35% too narrow, by our tests."], "values": {"electron_mass_mₑ": 0.76, "electron_masses_by_direction_mₑ": {"in the ab plane": 0.78, "along c": 0.72}, "electron_density_of_states_mass_mₑ": 0.74, "effective_density_of_conduction_states_at_300_K_per_cm3": 1.6e+19, "conduction_bottom_at": "Γ", "distance_to_the_next_conduction_band_eV": 1.07, "hole_mass_mₑ": 11, "hole_masses_by_direction_mₑ": {"in the ab plane": 8.0, "along c": 30}, "hole_density_of_states_mass_mₑ": 14, "effective_density_of_valence_states_at_300_K_per_cm3": 1.4e+21, "valence_top_at": "A", "distance_to_the_next_valence_band_eV": 0.0}, "structure": {"cell": {"a": 6.264, "c": 8.602}, "sites": [["Cs", "1a", 0, 0, 0], ["Cs", "2d", "1/3", "2/3", 0.3801], ["Na", "1b", 0, 0, 0.5], ["Hg", "2d", "1/3", "2/3", 0.81], ["F", "2d", "1/3", "2/3", 0.0523], ["F", "6i", 0.1633, 0.8367, 0.6701]], "relaxed_in": "r²SCAN", "starting_structure": "a calculated one from the Alexandria database"}, "ground_state": {"method": "r²SCAN", "program": "dft", "energy_above_hull_meV_per_atom": 85, "magnetic_order": "none"}, "notes_on_the_results": {"notes": ["Two bands meet at the valence top, to within 5 meV."]}, "run_times": {"this_property": ["r²SCAN single point with band energies (14 atoms, 36 k-points, bands at 31 k-points): 12 s on 4 vCPUs (Intel Xeon).", "r²SCAN single point with band energies, 4 runs (14 atoms, 36 k-points): from 8 s (bands at 320 k-points) to 23 s (bands at 57 k-points) on 16 vCPUs, summing to 59 s.", "BoltzTraP2, band interpolation and Boltzmann transport (14 atoms, 8 bands, 201 irreducible k-points): 5 s on 4 vCPUs (AMD EPYC).", "Together these used 17 vCPU-minutes."]}}